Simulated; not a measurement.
{"material": "amorphous La₀.₈Y₀.₂O₁.₀₉N₀.₂₇ on monolayer MoSe₂", "family": "amorphous insulators on monolayer channels", "design": {"channel": "MoSe2", "host": "La", "guest": "Y", "share": 0.2, "nitrogen": 0.2}, "what": "one cell of amorphous La₀.₈Y₀.₂O₁.₀₉N₀.₂₇", "formula": "La31Y8N11O42", "method": "Quenched from the melt with the learned potential PET-MAD, which also gave the vibrations, and relaxed with its cell in r²SCAN (our DFT code). The gap with vibrations is from one snapshot, so its difference from the gap at rest is noisy. A gap is at Γ. It passes over one filled level for every 20 anions, and up to as many empty ones that are spread over fewer than ten atoms. The optical permittivity is from r²SCAN in VASP.", "check_against_measurements": {"summary": "This method failed its check, against 20 barriers for holes by photoemission on MoS₂ and WS₂ of one or more layers. A change of insulator was 1.31 eV off (root mean square), where 0.5 was allowed and predicting no change gives 1.28. The values were 1.0 eV off, and the worst, one each of TiO₂ and ZnO, 2.5 eV. Three changes of channel on silica were 0.95 eV off, against 0.57. Six conduction edges by internal photoemission were from 0.4 eV too low to 1.4 eV too high. These figures are from before hydrogen was tethered to the anions in the melt. The channel's gap, which the barrier for electrons subtracts, is unchecked, as are the density, the permittivity and the bonds.", "properties": {}}, "caveats": ["By our own rule, a cell is partly crystallised if its cations' strongest Bragg peak is over half a perfect crystal's. Glassy ones have 0.15 to 0.4 of it, and some lie between.", "The hybrid's gaps of these glasses can miss those of real films by about 2 eV either way. Silica's is 9.9 eV against a measured 8.9 (Afanas'ev and Stesmans, 2000)."], "quench_ps": 13.8, "partly_crystallised": false, "density_g_cm3": 5.723, "optical_permittivity_zz": 4.79, "gap_ev": {"r2scan": 2.091, "hse06": 2.831, "dielectric_dependent_pbe0": 3.27, "dielectric_dependent_pbe0_with_vibrations": 2.537}, "cations": {"La": {"anions_around": 5.548, "median_bond_angstrom": 2.445}, "Y": {"anions_around": 5.625, "median_bond_angstrom": 2.294}}, "largest_force_left_ev_angstrom": 0.117, "structure_from_learned_potential": {"lattice_angstrom": [[12.062, 0.0, 0.0], [0.0, 12.062, 0.0], [0.0, 0.0, 12.062]], "sites_fractional": [["La", 0.1975, 0.0183, 0.4969], ["O", 0.5837, 0.2111, 0.7537], ["O", 0.0442, 0.3939, 0.7543], ["La", 0.3597, 0.7027, 0.1211], ["Y", 0.5968, 0.6164, 0.6436], ["O", 0.7447, 0.6342, 0.5295], ["La", 0.504, 0.313, 0.89], ["O", 0.0473, 0.1477, 0.5394], ["O", 0.2197, 0.5819, 0.2299], ["N", 0.8229, 0.8784, 0.633], ["Y", 0.1317, 0.2759, 0.6351], ["La", 0.1943, 0.6799, 0.637], ["Y", 0.9216, 0.4775, 0.6426], ["O", 0.7968, 0.38, 0.755], ["La", 0.7597, 0.5202, 0.905], ["La", 0.171, 0.0947, 0.1816], ["N", 0.1283, 0.333, 0.007], ["La", 0.4071, 0.6212, 0.8535], ["La", 0.6839, 0.9573, 0.5248], ["O", 0.7495, 0.9001, 0.9355], ["O", 0.7125, 0.5595, 0.2768], ["La", 0.4045, 0.4232, 0.5828], ["O", 0.9956, 0.1581, 0.2742], ["O", 0.7784, 0.6737, 0.0509], ["O", 0.5728, 0.1429, 0.9793], ["O", 0.1754, 0.0377, 0.9859], ["O", 0.6383, 0.4004, 0.9968], ["La", 0.4483, 0.2268, 0.3277], ["La", 0.9014, 0.749, 0.4941], ["La", 0.1937, 0.8838, 0.8614], ["La", 0.8368, 0.775, 0.8037], ["Y", 0.1962, 0.1959, 0.9029], ["N", 0.8546, 0.1663, 0.0174], ["O", 0.5433, 0.7094, 0.203], ["La", 0.9661, 0.3003, 0.1275], ["O", 0.4988, 0.4729, 0.7458], ["O", 0.4232, 0.4306, 0.2745], ["La", 0.1335, 0.8128, 0.2862], ["La", 0.7196, 0.247, 0.6243], ["La", 0.8846, 0.575, 0.1929], ["O", 0.5441, 0.2786, 0.5146], ["O", 0.8018, 0.1148, 0.4629], ["N", 0.264, 0.5483, 0.5111], ["La", 0.6612, 0.0461, 0.84], ["O", 0.6176, 0.304, 0.2471], ["O", 0.303, 0.2331, 0.2036], ["N", 0.4038, 0.525, 0.0358], ["O", 0.9904, 0.6748, 0.3212], ["O", 0.7789, 0.9687, 0.1598], ["La", 0.93, 0.9829, 0.0117], ["La", 0.9132, 0.2579, 0.8537], ["Y", 0.9425, 0.2612, 0.4233], ["O", 0.2913, 0.2555, 0.5532], ["O", 0.2144, 0.6215, 0.816], ["N", 0.3973, 0.0185, 0.4999], ["O", 0.8197, 0.1249, 0.7435], ["O", 0.556, 0.9782, 0.6885], ["La", 0.4314, 0.1499, 0.6398], ["La", 0.6796, 0.8188, 0.0957], ["La", 0.8952, 0.9934, 0.3152], ["La", 0.967, 0.01, 0.675], ["Y", 0.4249, 0.8696, 0.6183], ["O", 0.3296, 0.7773, 0.3001], ["N", 0.9968, 0.8929, 0.8407], ["N", 0.9496, 0.4095, 0.2891], ["O", 0.6641, 0.6584, 0.808], ["O", 0.9168, 0.4661, 0.021], ["N", 0.5354, 0.5391, 0.4803], ["O", 0.7608, 0.8393, 0.3787], ["O", 0.4299, 0.6956, 0.6729], ["O", 0.0226, 0.615, 0.5631], ["La", 0.6744, 0.15, 0.1346], ["La", 0.0745, 0.507, 0.9004], ["La", 0.6716, 0.419, 0.4045], ["Y", 0.4238, 0.9343, 0.3398], ["N", 0.2416, 0.9855, 0.312], ["O", 0.9194, 0.5901, 0.7987], ["O", 0.5291, 0.0639, 0.2569], ["O", 0.04, 0.3798, 0.5235], ["N", 0.238, 0.8848, 0.6628], ["O", 0.0709, 0.1625, 0.7781], ["La", 0.272, 0.4137, 0.1406], ["La", 0.567, 0.4845, 0.1506], ["O", 0.3473, 0.7842, 0.9541], ["La", 0.0915, 0.5155, 0.3947], ["O", 0.5332, 0.8197, 0.4679], ["La", 0.3798, 0.6022, 0.3726], ["Y", 0.641, 0.6987, 0.3808], ["O", 0.3384, 0.2389, 0.8018], ["O", 0.035, 0.8948, 0.4359], ["O", 0.0283, 0.931, 0.1777], ["O", 0.8169, 0.3704, 0.5199]]}, "structure_after_r2scan": {"lattice_angstrom": [[11.775, -0.442, 0.003], [-0.442, 11.79, 0.366], [0.003, 0.366, 12.241]], "sites_fractional": [["La", 0.1761, 0.098, 0.4208], ["O", 0.5243, 0.1829, 0.7608], ["O", 0.0661, 0.385, 0.7644], ["La", 0.3671, 0.731, 0.1046], ["Y", 0.605, 0.686, 0.5944], ["O", 0.7518, 0.6643, 0.4774], ["La", 0.4634, 0.2653, 0.9061], ["O", 0.0598, 0.1659, 0.5633], ["O", 0.2337, 0.6062, 0.2432], ["N", 0.8207, 0.8785, 0.63], ["Y", 0.1723, 0.3259, 0.6086], ["La", 0.2103, 0.6505, 0.637], ["Y", 0.9268, 0.4664, 0.6572], ["O", 0.7906, 0.3639, 0.7669], ["La", 0.708, 0.4961, 0.8714], ["La", 0.2454, 0.0643, 0.1173], ["N", 0.1498, 0.3427, 0.0132], ["La", 0.4368, 0.6311, 0.8476], ["La", 0.6872, 0.975, 0.5227], ["O", 0.754, 0.8847, 0.9165], ["O", 0.7035, 0.5846, 0.2581], ["La", 0.4419, 0.4026, 0.6251], ["O", 0.0022, 0.1662, 0.3214], ["O", 0.7211, 0.5995, 0.0274], ["O", 0.5505, 0.1037, 0.9851], ["O", 0.2556, 0.084, 0.9289], ["O", 0.6254, 0.3433, 0.0056], ["La", 0.4525, 0.2269, 0.3584], ["La", 0.9198, 0.7805, 0.4935], ["La", 0.2037, 0.8841, 0.8465], ["La", 0.844, 0.7643, 0.792], ["Y", 0.1602, 0.2333, 0.8733], ["N", 0.8545, 0.143, 0.0923], ["O", 0.527, 0.7664, 0.2172], ["La", 0.9935, 0.2925, 0.1571], ["O", 0.509, 0.4436, 0.8059], ["O", 0.4264, 0.4358, 0.2895], ["La", 0.1584, 0.8084, 0.2988], ["La", 0.6936, 0.2403, 0.651], ["La", 0.8791, 0.5759, 0.1736], ["O", 0.5536, 0.2828, 0.5187], ["O", 0.8113, 0.1342, 0.5446], ["N", 0.2722, 0.4956, 0.5499], ["La", 0.5961, 0.994, 0.8421], ["O", 0.6272, 0.3202, 0.2603], ["O", 0.2787, 0.2101, 0.2421], ["N", 0.4081, 0.5405, 0.0503], ["O", 0.9833, 0.6866, 0.3094], ["O", 0.797, 0.8333, 0.1672], ["La", 0.9299, 0.9691, 0.9906], ["La", 0.8544, 0.2438, 0.9098], ["Y", 0.9276, 0.2631, 0.4509], ["O", 0.298, 0.24, 0.5123], ["O", 0.2275, 0.6601, 0.8391], ["N", 0.3681, 0.0196, 0.4393], ["O", 0.7688, 0.1111, 0.7902], ["O", 0.5346, 0.9721, 0.6532], ["La", 0.3731, 0.1109, 0.6458], ["La", 0.6579, 0.7738, 0.0503], ["La", 0.9124, 0.9926, 0.2592], ["La", 0.9402, 0.0461, 0.6916], ["Y", 0.3871, 0.8676, 0.5628], ["O", 0.2674, 0.7453, 0.4598], ["N", 0.0045, 0.8889, 0.8389], ["N", 0.9467, 0.4231, 0.2911], ["O", 0.6495, 0.6601, 0.7717], ["O", 0.9211, 0.4416, 0.0311], ["N", 0.5381, 0.5376, 0.5107], ["O", 0.7886, 0.8985, 0.386], ["O", 0.4214, 0.6987, 0.6586], ["O", 0.0184, 0.6239, 0.5683], ["La", 0.6574, 0.1761, 0.1341], ["La", 0.072, 0.508, 0.9094], ["La", 0.6795, 0.4526, 0.4164], ["Y", 0.4554, 0.9261, 0.3096], ["N", 0.3099, 0.8941, 0.1915], ["O", 0.911, 0.5761, 0.8012], ["O", 0.5569, 0.0769, 0.2724], ["O", 0.0299, 0.3939, 0.5265], ["N", 0.2631, 0.9339, 0.6806], ["O", 0.9965, 0.1366, 0.8632], ["La", 0.2775, 0.4264, 0.161], ["La", 0.5757, 0.4735, 0.1438], ["O", 0.4793, 0.8002, 0.9442], ["La", 0.0755, 0.5346, 0.3929], ["O", 0.5482, 0.8152, 0.4512], ["La", 0.3855, 0.5934, 0.4023], ["Y", 0.6855, 0.7536, 0.3253], ["O", 0.2926, 0.2713, 0.7461], ["O", 0.051, 0.9268, 0.396], ["O", 0.0669, 0.9612, 0.1414], ["O", 0.8054, 0.379, 0.5388]]}, "run_times": ["r²SCAN and HSE06 on the channel in our DFT code, 2 runs (3 to 12 atoms): 10 to 58 s each on 16 vCPUs (AMD EPYC).", "melt, quench and vibrations of the glass with PET-MAD, 6 runs (92 atoms): 670 to 2,050 s each on 4 vCPUs (AMD EPYC, Intel Xeon).", "r²SCAN relaxation of the glass in our DFT code, 6 runs (92 atoms): 387 to 1,083 s each on 16 vCPUs (AMD EPYC, Intel Xeon).", "levels of the glass in our DFT code, once with HSE06 and twice with dielectric-dependent PBE0, 6 runs (92 atoms): 293 to 588 s each on 16 vCPUs (AMD EPYC, Intel Xeon).", "melt and quench of the film with PET-MAD, 16 runs (118 atoms): 1,355 to 2,340 s each on 4 vCPUs (AMD EPYC).", "relaxation of the sheet on the film with PET-MAD and D3, 16 runs (154 atoms): 227 to 676 s each on 4 vCPUs (AMD EPYC, Intel Xeon).", "r²SCAN+rVV10 relaxation of the stack in our DFT code, 16 runs (154 atoms): 108 to 465 s each on 16 vCPUs (AMD EPYC, Intel Xeon)."]}